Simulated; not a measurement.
{"material": "amorphous SiO₂/largely crystalline HfO₂ with an oxide layer of 75% Y and 25% Eu", "family": "dipole layers between amorphous silica and largely crystalline hafnia", "design": {"dopant": "Y", "codopant": "Eu", "share": 25}, "added_cations_1e14_per_cm2": {"Eu": 1.81, "Y": 5.44}, "method": "Learned potentials made this structure. NEP89 quenched the two films, and PET-MAD relaxed them, and then, with every mass set to 25 u, melted the middle of the stack at 5000 K, held it at 3200 K for 4.5 ps, cooled it to 1400 K in 9 ps and then to 100 K, and relaxed it. r²SCAN in VASP at 420 eV (PAW, Γ point, dipole correction) then relaxed it for up to 12 steps, towards 0.12 eV/Å. Atoms tagged 0 stayed where the potentials put them, and those tagged 2 moved as one body. A threshold shift is the vacuum step of a blank, which is the same stack with a layer of HfO₂, less this stack's. The learned potential is poor for open 4f shells, so it melted Y in place of Eu, and only the DFT relaxation tells the two apart. There Eu is trivalent, with its 4f electrons held in the core, so their levels are left out of the gap. Our DFT code has no PAW file of Eu, Gd or Yb with 4f in the core, so VASP calculated these cells. The undoped ones are our DFT code's.", "check_against_measurements": "This method missed its check: for six elements, differences between mean shifts were 0.32 V off, where 0.25 was allowed and predicting no change gives 0.44. That supports a large change's direction, and not its size. The other quantities are unchecked. No measured shift was compared for Eu. Measured with Y alone, in other stacks: −0.14 V for 0.1 nm of its oxide, and −0.22 V for 0.7 nm (Zheng et al., IEEE Transactions on Electron Devices, 2022).", "limits": "There is no silicon channel, gate metal or fixed charge, and the layer was put at the interface by hand. The potentials have no explicit long-range electrostatics. PET-MAD's energies favour large dipoles more than r²SCAN's do, so it probably exaggerates differences between layers. The slab's free faces can set its gap. The melt's height is fixed by an assumed volume for each oxide, which the added thickness mostly repeats.", "note": "This is one small glass. Its step scatters from glass to glass by 0.6 to 1.2 V, depending on the layer, so only the mean of many is a prediction. A state's shares are of its weight inside VASP's PAW spheres, and another division would give other shares.", "zero_of_the_shifts": "The blank only adds HfO₂ to HfO₂, which should shift nothing, yet its vacuum step lies 0.26 ± 0.05 V from that of the stack with no layer, for an unknown cause. So the zero of these shifts is unsure by about that much, and those from the blank were mostly more negative than the measured ones.", "threshold_shift_of_all_cells_V": {"mean": -0.601, "standard_error": 0.073, "cells": 128, "mean_from_the_stack_with_no_layer": -0.336}, "r2SCAN": {"vacuum_step_hafnia_less_silica_eV": -1.17, "slab_gap_eV": 4.212, "highest_filled_state_shares": {"O": 0.91, "Si": 0.01, "Hf": 0.03, "Y": 0.01, "Eu": 0.05}, "lowest_empty_state_shares": {"O": 0.13, "Si": 0.0, "Hf": 0.85, "Y": 0.02, "Eu": 0.0}, "threshold_shift_V": -0.219, "largest_force_left_eV_per_angstrom": 0.139, "dopants": {"Eu": {"effective_coordination_number": 6.43, "oxygen_bond_angstrom": 2.371, "share_of_its_oxygens_on_Si": 0.5, "share_of_its_oxygens_on_Hf": 0.5}, "Y": {"effective_coordination_number": 5.04, "oxygen_bond_angstrom": 2.256, "share_of_its_oxygens_on_Si": 0.44, "share_of_its_oxygens_on_Hf": 0.6}}, "Si_O_Si_bridges": 39, "oxygens_on_one_Si": 18, "O_O_bonds": 0}, "structure_from_the_learned_potentials": {"cell_angstrom": [10.5, 10.5, 29.0], "elements": "O O O Si O O Si Si O O O O O O Si O O Si Si O O O Si O O Si Si Si Si O O O Si Si O O O O O O O O O Si O Si O O O O O O Si Si Si O Si O Si O Si O O Si O Si Si O O O O O O O Hf O O O Hf O O O Hf O O O O Hf Hf Hf O Hf Hf Hf O Hf Hf O Hf O Hf Hf O O O Hf Hf O O O O O Hf O O O Hf O O O Hf Hf O Hf O Hf Hf O O O O O O O O O Hf O O O O O O O O O O O O O O O O Y Y O Y Y Y O Eu Eu Y O", "tags": "00101011101100111000011000001111010101111000110011001100011111110000110021212221121112122211212111211121221221111212221222212111111222112222121211111111111111111111", "positions_angstrom": [[1.993, 1.491, 8.74], [4.124, 2.274, 7.343], [3.136, 7.693, 10.51], [9.264, 4.665, 5.818], [8.85, 9.397, 10.507], [5.684, 2.677, 5.311], [6.128, 9.981, 8.688], [3.744, 3.464, 11.258], [5.634, 9.648, 15.455], [8.797, 4.752, 7.373], [7.678, 8.286, 12.669], [0.696, 5.916, 9.784], [2.145, 7.383, 7.803], [10.11, 0.345, 8.495], [6.794, 5.792, 10.219], [8.323, 2.461, 12.253], [3.446, 3.554, 9.635], [0.971, 0.713, 7.732], [4.201, 2.12, 5.737], [4.209, 0.537, 5.375], [8.827, 8.846, 5.828], [5.98, 0.348, 12.57], [10.273, 9.883, 9.873], [0.707, 1.694, 6.45], [6.186, 9.282, 5.808], [2.077, 8.446, 6.57], [9.853, 7.606, 6.138], [4.667, 9.713, 6.196], [5.261, 0.923, 11.241], [7.872, 6.986, 10.239], [7.263, 4.79, 11.46], [6.759, 4.894, 8.88], [0.854, 7.152, 8.768], [8.486, 3.708, 11.255], [7.365, 2.613, 7.442], [3.991, 4.723, 12.241], [4.688, 10.034, 7.784], [5.777, 8.57, 9.437], [9.888, 7.249, 11.762], [0.535, 0.242, 11.021], [1.518, 4.563, 15.255], [10.065, 7.369, 7.764], [2.804, 2.816, 5.164], [7.881, 3.848, 8.36], [6.09, 0.62, 9.845], [9.047, 6.204, 16.283], [1.689, 9.894, 7.175], [1.978, 3.761, 7.441], [0.671, 8.557, 9.628], [5.334, 6.323, 10.522], [3.549, 8.567, 5.895], [7.71, 10.076, 7.831], [4.717, 7.85, 10.461], [0.234, 5.946, 11.348], [2.926, 2.761, 8.31], [8.186, 3.61, 5.145], [1.425, 3.113, 6.056], [4.94, 8.461, 11.964], [8.034, 2.664, 13.884], [9.703, 4.832, 16.963], [8.524, 8.026, 11.321], [9.904, 4.505, 11.608], [2.418, 9.704, 13.558], [1.286, 6.175, 15.552], [9.304, 6.249, 5.402], [7.235, 2.443, 5.82], [7.643, 9.903, 6.221], [7.726, 0.898, 5.529], [8.597, 3.278, 9.702], [2.388, 2.716, 11.864], [0.268, 4.088, 5.485], [0.856, 7.983, 5.587], [8.402, 4.837, 23.802], [4.356, 8.372, 20.22], [1.858, 3.084, 23.426], [8.013, 1.478, 14.996], [8.4, 1.338, 23.798], [0.387, 10.085, 22.041], [9.773, 8.334, 22.327], [1.552, 9.542, 19.195], [4.64, 4.645, 15.577], [0.385, 3.086, 22.039], [0.502, 8.261, 18.035], [2.296, 1.489, 19.318], [4.531, 4.884, 20.156], [3.11, 10.092, 21.843], [9.576, 8.44, 20.25], [1.859, 10.085, 23.428], [1.859, 6.584, 23.422], [7.11, 6.584, 23.43], [3.737, 0.359, 11.143], [8.364, 2.786, 19.517], [4.525, 8.337, 22.324], [3.458, 10.145, 19.658], [3.153, 8.337, 23.794], [8.187, 9.89, 19.716], [5.402, 6.742, 19.59], [10.161, 2.807, 18.502], [7.106, 3.084, 23.427], [9.624, 9.919, 18.149], [3.704, 3.061, 19.608], [8.68, 6.675, 19.677], [0.71, 1.336, 23.854], [10.222, 6.614, 15.198], [3.153, 4.834, 23.793], [9.773, 1.335, 22.327], [6.062, 9.094, 13.509], [5.962, 8.339, 23.855], [5.635, 3.084, 22.036], [2.438, 7.032, 14.864], [4.569, 1.302, 20.237], [9.564, 1.164, 20.201], [2.064, 0.67, 12.128], [3.112, 6.586, 21.838], [4.347, 9.885, 17.894], [5.638, 6.587, 22.04], [4.52, 1.334, 22.327], [0.712, 4.838, 23.852], [9.443, 4.695, 20.054], [8.361, 10.085, 21.843], [7.108, 10.085, 23.427], [9.771, 4.835, 22.327], [8.403, 8.335, 23.8], [0.528, 0.893, 18.684], [0.712, 8.332, 23.853], [0.513, 4.848, 18.504], [1.946, 0.266, 15.35], [1.71, 9.107, 16.527], [2.297, 3.992, 18.399], [7.656, 3.147, 17.676], [1.412, 6.408, 17.173], [8.36, 6.585, 21.844], [0.387, 6.584, 22.033], [5.961, 4.835, 23.851], [7.04, 5.566, 19.133], [0.732, 1.312, 16.669], [4.524, 4.835, 22.322], [5.959, 1.334, 23.853], [3.106, 3.081, 21.84], [3.152, 1.337, 23.802], [0.346, 6.624, 19.325], [8.357, 3.089, 21.843], [7.081, 8.153, 19.611], [5.639, 10.086, 22.034], [9.095, 7.27, 17.555], [7.562, 5.918, 15.783], [1.279, 1.556, 13.894], [5.092, 2.541, 11.38], [7.221, 1.013, 19.055], [4.749, 2.908, 17.869], [3.567, 1.274, 15.823], [4.919, 6.684, 17.704], [4.956, 7.397, 14.202], [5.58, 0.812, 16.926], [9.381, 2.612, 16.327], [6.756, 3.579, 14.106], [5.543, 5.223, 13.676], [3.148, 3.395, 16.35], [0.891, 3.713, 13.303], [9.438, 3.476, 14.312], [2.952, 7.558, 12.752], [6.216, 4.758, 17.117], [4.104, 8.075, 16.203], [1.408, 5.8, 12.424]]}, "structure_after_r2SCAN": {"cell_angstrom": [10.5, 10.5, 29.0], "elements": "O O O Si O O Si Si O O O O O O Si O O Si Si O O O Si O O Si Si Si Si O O O Si Si O O O O O O O O O Si O Si O O O O O O Si Si Si O Si O Si O Si O O Si O Si Si O O O O O O O Hf O O O Hf O O O Hf O O O O Hf Hf Hf O Hf Hf Hf O Hf Hf O Hf O Hf Hf O O O Hf Hf O O O O O Hf O O O Hf O O O Hf Hf O Hf O Hf Hf O O O O O O O O O Hf O O O O O O O O O O O O O O O O Y Y O Y Y Y O Eu Eu Y O", "tags": "00101011101100111000011000001111010101111000110011001100011111110000110021212221121112122211212111211121221221111212221222212111111222112222121211111111111111111111", "positions_angstrom": [[1.993, 1.491, 8.74], [4.124, 2.274, 7.343], [3.271, 7.569, 10.289], [9.264, 4.665, 5.818], [8.908, 9.274, 10.465], [5.684, 2.677, 5.311], [6.169, 9.947, 8.645], [3.83, 3.323, 11.218], [5.956, 9.178, 15.283], [8.797, 4.752, 7.373], [7.854, 8.098, 12.594], [0.704, 5.849, 9.71], [2.145, 7.383, 7.803], [10.11, 0.345, 8.495], [6.879, 5.705, 10.264], [8.296, 2.247, 12.128], [3.515, 3.512, 9.621], [0.971, 0.713, 7.732], [4.201, 2.12, 5.737], [4.209, 0.537, 5.375], [8.827, 8.846, 5.828], [6.149, 0.244, 12.553], [10.3, 9.864, 9.857], [0.707, 1.694, 6.45], [6.186, 9.282, 5.808], [2.077, 8.446, 6.57], [9.853, 7.606, 6.138], [4.667, 9.713, 6.196], [5.399, 0.821, 11.242], [8.062, 6.791, 10.212], [7.297, 4.645, 11.494], [6.738, 4.84, 8.915], [0.854, 7.152, 8.768], [8.516, 3.553, 11.228], [7.365, 2.613, 7.442], [4.082, 4.614, 12.164], [4.688, 10.034, 7.784], [5.903, 8.461, 9.281], [10.069, 7.111, 11.737], [0.553, 0.214, 11.012], [1.838, 4.072, 15.055], [10.065, 7.369, 7.764], [2.804, 2.816, 5.164], [7.881, 3.848, 8.36], [6.202, 0.531, 9.84], [9.412, 5.692, 16.042], [1.689, 9.894, 7.175], [1.978, 3.761, 7.441], [0.722, 8.546, 9.631], [5.481, 6.319, 10.642], [3.549, 8.567, 5.895], [7.71, 10.076, 7.831], [4.834, 7.82, 10.333], [0.305, 5.748, 11.288], [2.926, 2.761, 8.31], [8.186, 3.61, 5.145], [1.425, 3.113, 6.056], [5.024, 8.489, 11.804], [8.149, 2.246, 13.792], [10.009, 4.28, 16.724], [8.706, 7.871, 11.262], [9.921, 4.348, 11.572], [2.529, 9.311, 13.306], [1.657, 5.687, 15.36], [9.304, 6.249, 5.402], [7.235, 2.443, 5.82], [7.643, 9.903, 6.221], [7.726, 0.898, 5.529], [8.622, 3.227, 9.657], [2.532, 2.495, 11.803], [0.268, 4.088, 5.485], [0.856, 7.983, 5.587], [8.871, 4.196, 23.488], [4.811, 7.753, 19.926], [2.327, 2.443, 23.112], [8.213, 0.954, 14.775], [8.869, 0.696, 23.483], [0.856, 9.444, 21.726], [10.242, 7.693, 22.013], [1.961, 8.946, 18.993], [4.809, 4.264, 15.356], [0.854, 2.445, 21.724], [0.868, 7.672, 17.892], [2.732, 0.871, 19.003], [4.986, 4.235, 19.857], [3.578, 9.451, 21.528], [10.043, 7.825, 19.918], [2.328, 9.444, 23.114], [2.328, 5.942, 23.108], [7.578, 5.944, 23.116], [3.884, 0.267, 11.082], [8.792, 2.158, 19.257], [4.994, 7.696, 22.01], [3.866, 9.526, 19.396], [3.622, 7.696, 23.48], [8.619, 9.252, 19.436], [5.84, 6.114, 19.304], [10.554, 2.202, 18.226], [7.575, 2.443, 23.112], [10.043, 9.343, 17.879], [4.105, 2.446, 19.298], [9.084, 6.034, 19.398], [1.179, 0.695, 23.54], [10.6, 6.097, 14.966], [3.622, 4.193, 23.478], [10.242, 0.694, 22.012], [6.232, 8.882, 13.332], [6.431, 7.698, 23.54], [6.104, 2.443, 21.722], [2.805, 6.563, 14.703], [4.988, 0.691, 19.928], [10.013, 0.544, 19.92], [2.196, 0.402, 12.041], [3.58, 5.946, 21.524], [4.741, 9.287, 17.648], [6.106, 5.946, 21.726], [4.989, 0.693, 22.012], [1.181, 4.197, 23.538], [9.859, 4.05, 19.778], [8.83, 9.444, 21.529], [7.577, 9.444, 23.112], [10.24, 4.194, 22.013], [8.872, 7.694, 23.486], [0.949, 0.288, 18.42], [1.181, 7.691, 23.539], [0.889, 4.23, 18.213], [2.26, -0.283, 15.149], [2.045, 8.595, 16.349], [2.678, 3.388, 18.13], [8.035, 2.473, 17.434], [1.761, 5.864, 16.976], [8.828, 5.944, 21.53], [0.856, 5.943, 21.718], [6.43, 4.194, 23.537], [7.47, 4.947, 18.825], [1.09, 0.768, 16.443], [4.993, 4.194, 22.008], [6.428, 0.693, 23.539], [3.575, 2.44, 21.525], [3.621, 0.696, 23.488], [0.711, 5.966, 19.092], [8.826, 2.448, 21.528], [7.524, 7.516, 19.375], [6.108, 9.445, 21.72], [9.489, 6.731, 17.329], [7.929, 5.509, 15.505], [1.582, 1.224, 13.828], [5.212, 2.45, 11.382], [7.654, 0.381, 18.848], [5.106, 2.315, 17.537], [3.903, 0.675, 15.584], [5.362, 6.144, 17.44], [5.26, 7.037, 13.893], [5.979, 0.299, 16.755], [9.732, 1.987, 16.082], [6.94, 3.181, 14.264], [5.783, 4.88, 13.529], [3.461, 2.807, 16.042], [1.009, 3.387, 13.158], [9.603, 2.995, 14.147], [3.207, 7.093, 12.548], [6.61, 4.143, 16.742], [4.494, 7.565, 16.024], [1.521, 5.469, 12.279]]}, "run_times": ["melt and quench of 2 cells with the learned potential PET-MAD, 64 runs (164 atoms): 2,312 to 5,777 s each on 4 vCPUs (AMD EPYC, Intel Xeon).", "r²SCAN relaxation in VASP, 128 runs (164 atoms): 1,114 to 4,416 s each on 16 vCPUs (AMD EPYC, Intel Xeon).", "HSE06 single point in VASP, 4 runs (164 atoms): 1,417 to 2,151 s each on 16 vCPUs (AMD EPYC)."]}